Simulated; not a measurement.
{"formula": "MnSnF6", "space_group": "P312", "property": "effective masses", "method": {"name": "r²SCAN+U without spin–orbit coupling or phonons, as the bare bands' conductivity masses, averaged over each edge's carriers at 300 K", "program": "The DFT code and BoltzTraP2 26.3.1"}, "notes": ["A carrier's mass is the harmonic mean over directions.", "The distance to the next band is the least at one k-point, among the states within 0.1 eV of the edge.", "The masses are averaged over magnetic domains.", "The moments are held in their order, which a real crystal may have lost at 300 K. Another order, even of nearly the same energy, can halve or double a heavy mass.", "The magnetic cell is 4 times as large as the crystal's primitive cell. That folds the bands, so the next band can be the same one, brought from another wavevector.", "These masses can depend strongly on the U, and with the same U two codes differed by a quarter in one of our tests. Real carriers in such a crystal may hop as small polarons, which are left out.", "The remaining notes are on the crystal's structure and ground state.", "In our tests on five chlorides and bromides, the gap in r²SCAN with a U was up to 1.5 eV too narrow. We have tested no fluoride, whose gap may be several eV too narrow.", "r²SCAN+U can choose the wrong magnetic order, or give one to a crystal that really has none."], "caution": "Some of these results are doubtful; see the notes after them.", "structure": {"cell": {"a": 5.081, "c": 4.893}, "sites": [["Mn", "1a", 0, 0, 0], ["Sn", "1d", "1/3", "2/3", 0.5], ["F", "6l", 0.0271, 0.3455, 0.2614]], "relaxed_in": "r²SCAN+U (U = 1.7 eV on Mn)", "starting_structure": "a calculated one from the Alexandria database"}, "values": {"electron_mass_mₑ": 0.6, "electron_masses_by_direction_mₑ": {"in the ab plane": 0.62, "along c": 0.58}, "electron_density_of_states_mass_mₑ": 0.59, "effective_density_of_conduction_states_at_300_K_per_cm3": 1.2e+19, "distance_to_the_next_conduction_band_of_its_spin_eV": 1.23, "hole_mass_mₑ": 26, "hole_masses_by_direction_mₑ": {"in the ab plane": 44, "along c": 14}, "hole_density_of_states_mass_mₑ": 17, "effective_density_of_valence_states_at_300_K_per_cm3": 1.7e+21, "distance_to_the_next_valence_band_of_its_spin_eV": 0.02}, "ground_state": {"method": "r²SCAN+U", "program": "dft", "energy_above_hull_meV_per_atom": 8, "magnetic_order": "antiferromagnetic"}, "notes_on_the_results": {"notes": ["The remaining notes are on the crystal's structure and ground state.", "The crystal lies 8 meV per atom above another structure of this formula, one from the Materials Project in space group R-3."], "on_the_method": {"known_error": "We have no test on magnets or on bands as narrow as its holes', whose masses depend strongly on the functional and the U, and whose real carriers often hop as small polarons."}}, "run_times": {"this_property": ["r²SCAN+U single point with band energies, 6 runs (32 atoms, 128 k-points, spin-polarised): from 67 s (bands at 129 k-points) to 7.0 min (bands at 320 k-points) on 16 vCPUs, summing to 15 min.", "BoltzTraP2, band interpolation and Boltzmann transport (32 atoms, 10 bands, 285 irreducible k-points): 5 s on 4 vCPUs (Intel Xeon).", "Together these used 4.1 vCPU-hours."]}}